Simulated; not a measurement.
{"formula": "MnCr2VO8", "space_group": "Cmmm", "property": "Bader charges", "method": {"name": "r²SCAN+U (U = 1.7 eV on Mn, 1 eV on Cr and 1 eV on V), with Bader's analysis of the density", "program": "our DFT code", "known_error": "In our tests on over 100 crystals, our DFT code's and VASP's mean charges of an element differed by 0.01 e in the median, and by about 0.3 e at most, in perchlorates, where our DFT code's match a calculation with all the electrons."}, "notes": ["A Bader charge is not an oxidation state: in a salt it's usually smaller, and in an alloy it also counts how the atoms share the space.", "Our own script averages the atoms' charges, and gives any maximum of the density on a bond between two like atoms of a non-metal or metalloid to those atoms.", "Electrons between the atoms, as in an electride, count as an atom's unless the density has a maximum there.", "The remaining notes are on the crystal's structure and ground state.", "r²SCAN+U can choose the wrong magnetic order, or give one to a crystal that really has none."], "caution": "The crystal's structure or ground state is in some doubt; see the notes after the results.", "values": {"mean_charges_e": {"Mn": 2.04, "Cr": 2.02, "V": 2.4, "O": -1.06}, "mean_basin_volumes_Å3": {"Mn": 6.7, "Cr": 7.0, "V": 6.2, "O": 10.9}}, "structure": {"cell": {"a": 6.266, "b": 6.337, "c": 5.768}, "sites": [["Mn", "2a", 0, 0, 0], ["Cr", "4l", 0, 0.5, 0.2488], ["V", "2d", 0, 0, 0.5], ["O", "4g", 0.2997, 0, 0], ["O", "4h", 0.3009, 0, 0.5], ["O", "8n", 0, 0.1919, 0.2544]], "relaxed_in": "r²SCAN+U (U = 1.7 eV on Mn, 1 eV on Cr and 1 eV on V)", "starting_structure": "a calculated one from the Alexandria database"}, "ground_state": {"method": "r²SCAN+U", "program": "our DFT code", "energy_above_hull_meV_per_atom": 46, "magnetic_order": "ferrimagnetic", "kind_of_order_is_decided_in_this_method": false}, "notes_on_the_results": {"notes": ["The remaining notes are on the crystal's structure and ground state.", "The magnetic order is undecided, since the lowest states are too close to rank with confidence.", "The crystal comes out as a metal with its U, which suits insulators: a U favours moments, and an order of charges or orbitals that would open a gap can be missed."]}, "run_times": {"this_property": ["Our DFT code, r²SCAN+U single point with Bader charges (12 atoms, 768 k-points, spin-polarised): 36 s on 16 vCPUs (AMD EPYC)."]}}